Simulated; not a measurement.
{"formula": "Na4BeAlSi4O12Cl", "space_group": "I-4", "property": "spin–orbit splittings at the band edges", "method": {"name": "r²SCAN with spin–orbit coupling", "program": "dft", "known_error": "In our tests on 11 semiconductors with no atom heavier than tellurium, r²SCAN's split-off energies were typically 5% under the measured ones (in Carrier and Wei, arXiv:cond-mat/0403409), while its gaps are usually too narrow, and its spin splittings have had only one test against measurement (Sakano et al., arXiv:1205.3005)."}, "notes": ["The bands, and so the gap, were made self-consistent with spin–orbit coupling, with no atom moved.", "Coordinates of k are in the reciprocal axes of the conventional cell.", "The remaining notes are on the crystal's structure and ground state.", "The gap in r²SCAN is typically 20 to 30% too narrow, by our tests."], "caution": "The crystal's structure or ground state is in some doubt; see the notes after the results.", "values": {"r²SCAN_gap_without_the_coupling_eV": 5.34, "r²SCAN_gap_with_the_coupling_eV": 5.34, "valence_top_at": "zone-boundary point k = (0, 0, 1)", "conduction_bottom_at": "Γ", "valence_spin_splitting_meV": 0, "valence_spin_splitting_coefficient_α_eV_Å": "under 0.05", "conduction_spin_splitting_meV": 0, "conduction_spin_splitting_coefficient_α_eV_Å": "under 0.05"}, "structure": {"cell": {"a": 8.623, "c": 8.869}, "sites": [["Na", "8g", 0.1543, 0.3015, 0.0677], ["Be", "2a", 0, 0, 0], ["Al", "2b", 0, 0, 0.5], ["Si", "8g", 0.0141, 0.2464, 0.7541], ["O", "8g", 0.0385, 0.8474, 0.8992], ["O", "8g", 0.0783, 0.1476, 0.6125], ["O", "8g", 0.1329, 0.6508, 0.6909], ["Cl", "2c", 0, 0.5, 0.25]], "relaxed_in": "r²SCAN", "starting_structure": "a measured one from the Crystallography Open Database"}, "ground_state": {"method": "r²SCAN", "program": "dft", "energy_above_hull_meV_per_atom": 0, "magnetic_order": "none"}, "notes_on_the_results": {"notes": ["Without the coupling, the valence edge at the zone-boundary point k = (0, 0, 1) has three levels within 235 meV. With it, the second pair of levels there lies 9.8 meV lower than the first, and the third 240 meV lower. The closest fit to one threefold level has a split-off energy of 15 meV. That doesn't count as a value, since unrelated levels can fit so small an energy by chance.", "Without the coupling, the conduction edge isn't a threefold level that lies clear of the other bands, so it gets no split-off energy.", "Spins at the valence edge: the band's two branches lie within 1 meV of each other. Near the zone-boundary point k = (0, 0, 1) they have no splitting that is linear in k, or one with a coefficient under 0.05 eV Å.", "Spins at the conduction edge: the band's two branches lie within 1 meV of each other. Near Γ they have no splitting that is linear in k, or one with a coefficient under 0.05 eV Å.", "The remaining notes are on the crystal's structure and ground state.", "Learned potentials relaxed some other structures of this formula and put them higher, and DFT didn't calculate them, so one may still be lower."]}, "run_times": {"this_property": ["r²SCAN+SOC single point with band energies (23 atoms, 3×3×3 k-mesh, with a search for the band edges over many further k-points): 41 s on 16 vCPUs (AMD EPYC)."]}}